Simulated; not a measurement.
{"formula": "BaPdPuO6", "space_group": "P-31c", "property": "relaxed structure and formation energy", "method": {"name": "r²SCAN", "program": "dft", "known_error": "On compounds of Pa to Cm in our tests, with or without rVV10, it missed over 50 measured formation enthalpies by 0.07 to 0.08 eV per atom and 147 volumes by 2.2% on average."}, "notes": ["A learned potential took the relaxation's first steps, and DFT finished it. No distortion of lower symmetry was looked for, except any that an order of spins or orbitals brings, so the crystal may be unstable against one.", "The values with spin–orbit coupling rest on a further run, with no atom moved and the spins started along c. All the others leave it out. With Pa to Cm we haven't tested the coupling's effect on the formation energy against measurement, and it can differ much between functionals and between programs.", "The hull is built from a list of measured and predicted phases of these elements, in the same method. Most of those were relaxed by a learned potential and then loosely by DFT, which in a few left the potential's cell as it was.", "In our tests the cohesive energies of 22 transition metals missed by 0.4 eV per atom on average, and a compound carries its elements' errors in proportion.", "In our tests the cohesive energies of Th to Cm missed by up to 1 eV per atom.", "The density takes Pu's mass number as 244.", "The formation energy is relative to bcc Ba, fcc Pd (ferromagnetic in r²SCAN, unlike the real metal; the moments lower that metal by about 10 meV per Pd atom), distorted δ-Pu (not its usual form, antiferromagnetic in r²SCAN, unlike the real metal) and O₂ molecules.", "Our list of phases has no other structure of this formula, so none was compared.", "A partly filled 5f shell has several states in r²SCAN, and a calculation can end in one that is up to 0.1 eV per atom above the lowest, with another gap and another ranking of the magnetic orders.", "The moments on plutonium are the spins alone, without the orbital moment, which opposes the spin and is usually as large or larger. The real moments on plutonium, and their order, may be quite different, or they may vanish.", "Plutonium has no stable isotope, so this crystal is radioactive.", "Its gap is called direct or indirect in the zone of the magnetic cell, which is twice as large as the crystal's primitive cell and folds its bands. r²SCAN puts the filled 5f levels of plutonium too high and the empty ones too low, so the real gap may be much wider than r²SCAN's, as it was by 1.5 to 2 eV in our tests of three dioxides.", "With spin–orbit coupling a gap in r²SCAN is usually too narrow, so it needn't be nearer the real one than the gap without.", "r²SCAN can choose the wrong magnetic order, or give one to a crystal that really has none."], "caution": "Some of these results are doubtful; see the notes after them.", "values": {"formation_energy_eV_per_atom": -2.086, "energy_above_hull_meV_per_atom": 83, "cohesive_energy_eV_per_atom": 5.02, "band_gap_eV": 0.87, "gap_is_direct": false, "least_direct_gap_eV": 0.91, "density_g_per_cm3": 6.66, "volume_Å3_per_atom": 16.18, "magnetic_order": "antiferromagnetic", "kind_of_order_is_decided_in_this_method": false, "net_moment_μB_per_formula_unit": 0.0, "formation_energy_with_spin_orbit_eV_per_atom": -2.146, "band_gap_with_spin_orbit_eV": 0.77, "dimensions_of_bonding": 3, "is_polar": false, "nearest_neighbours_Å": {"Pd–O": 2.01, "Pu–O": 2.06, "Ba–O": 2.67}, "neighbours": {"Ba": "6 O at 2.67 Å [BaO₆ octahedron, angles 79 to 101°]", "Pd": "6 O at 2.01 Å [PdO₆ octahedron, angles 83 to 94°]", "Pu": "6 O at 2.06 Å [PuO₆ octahedron, angles 80 to 94°]", "O": "1 Pd at 2.01 Å, 1 Pu at 2.06 Å and 1 Ba at 2.67 Å"}, "shortest_distances_of_other_pairs_Å": {"Pd–Pu": 3.08}, "lowest_mixture_of_other_formulas": [{"formula": "BaPuO4", "space_group": "Pbcm", "share_of_atoms": 0.5, "formation_energy_eV_per_atom": -3.025, "structure_is_by_analogy": true}, {"formula": "BaPd8O16", "space_group": "P2/c", "share_of_atoms": 0.347, "formation_energy_eV_per_atom": -0.733, "structure_is_by_analogy": true}, {"formula": "BaPu2O7", "space_group": "I4_1/amd", "share_of_atoms": 0.139, "formation_energy_eV_per_atom": -2.892, "structure_is_by_analogy": true}, {"formula": "O2", "space_group": "C2/m", "share_of_atoms": 0.014, "formation_energy_eV_per_atom": -0.028, "structure_is_from": "the Materials Project"}], "energy_above_that_mixture_meV_per_atom": 83}, "structure": {"cell": {"a": 5.34, "c": 11.795}, "sites": [["Ba", "2b", 0, 0, 0], ["Pd", "2c", "1/3", "2/3", 0.25], ["Pu", "2d", "2/3", "1/3", 0.25], ["O", "12i", -0.0074, 0.3632, 0.6544]], "relaxed_in": "r²SCAN", "before_relaxation": {"source": "a calculated one from the Alexandria database", "space_group": "P-31c", "cell": {"a": 5.399, "c": 11.917}, "sites": [["Ba", "2b", 0, 0, 0], ["Pd", "2c", "1/3", "2/3", 0.25], ["Pu", "2d", "2/3", "1/3", 0.25], ["O", "12i", 0.001, 0.3677, 0.6538]]}}, "notes_on_the_results": {"notes": ["Through its 6 O, Ba shares corners with 6 Pd and 6 Pu. Through its 6 O, Pd shares edges with 3 Pu, and corners with 6 Ba. Through its 6 O, Pu shares edges with 3 Pd, and corners with 6 Ba.", "The magnetic order is undecided, since the lowest states are too close to rank with confidence.", "The gap depends on the order: in r²SCAN and on the same k-points, another state, with a net moment of 2.0 μB per formula unit, has a gap that is 0.14 eV narrower.", "In its magnetic order, a distortion strains the crystal by up to 0.3% and shifts atoms by up to 0.05 Å, which is averaged out in the structure that is given. Before that averaging, Pu has 6 O (2 at 2.04, 2 at 2.06 and 2 at 2.09 Å).", "Its band edges weren't searched for again with spin–orbit coupling, so its gap with that may be too wide."]}, "run_times": {"relaxation_and_ground_state": ["The learned potential PET-OMat, first guess at the structure, which DFT may not use (18 atoms): 9 s on 4 vCPUs (Intel Xeon).", "r²SCAN single point, 11 runs (18 atoms): from 20 s (75 k-points, light settings) to 2.0 min (48 k-points, spin-polarised, light settings) on 4 vCPUs (Intel Xeon), summing to 13 min.", "r²SCAN single point, 17 runs (spin-polarised): from 11 s (36 atoms, 48 k-points, light settings) to 5.4 min (36 atoms, 72 k-points) on 16 vCPUs, summing to 34 min.", "r²SCAN relaxation, 3 runs (spin-polarised): from 40 s (18 atoms, 196 k-points, 5 steps) to 3.8 min (36 atoms, 36 k-points, 7 steps) on 16 vCPUs, summing to 6.1 min.", "r²SCAN single point with band energies, 3 runs (36 atoms, spin-polarised): from 82 s (24 k-points, bands at 16 k-points) to 4.5 min (72 k-points, bands at 94 k-points) on 16 vCPUs (Intel Xeon), summing to 8.9 min.", "r²SCAN+SOC single point with band energies, 2 runs (36 atoms, 24 k-points, bands at 16 k-points): 11 to 41 min each on 16 vCPUs.", "Together these used 28 vCPU-hours."]}}